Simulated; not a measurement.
{"formula": "ZnFeP2O7", "space_group": "P-1", "property": "electric field gradients and quadrupole couplings", "method": {"name": "r²SCAN+U (U = 2.5 eV on Fe)", "program": "dft", "known_error": "In our tests on 74 crystals, none a known magnet or with a U, 83 quadrupole couplings lay typically 10% from the measured ones, but small ones can be far off, and in four salts with nearly degenerate d orbitals Fe's Mössbauer splittings were mostly 1.6 to 3 times too large."}, "notes": ["The gradients are for atoms at rest. Vzz is the tensor's principal value of largest size. A coupling is the size of eQVzz/h, for the isotope's tabulated quadrupole moment Q (Stone, IAEA, INDC(NDS)-0833, 2021). A site's number counts its element's sites in the structure's order.", "The gradients are those of the magnetic state, whose order, uneven filling of the orbitals or slight distortion can give a site a gradient or an asymmetry that the structure's symmetry forbids. Where it makes a site's atoms differ, the largest is given. An NQR line leaves out the hyperfine field of that order, which would split it.", "The remaining notes are on the crystal's structure and ground state.", "In our tests on oxides, the gap in r²SCAN with a U missed measured ones by 0.5 eV on average, and was about as often too wide as too narrow.", "r²SCAN+U can choose the wrong magnetic order, or give one to a crystal that really has none."], "caution": "The crystal's structure or ground state is in some doubt; see the notes after the results.", "structure": {"cell": {"a": 6.124, "b": 6.726, "c": 7.044, "alpha": 77.05, "beta": 64.69, "gamma": 79.52}, "sites": [["Zn", "2i", 0.192, 0.1667, 0.3827], ["Fe", "2i", 0.4102, 0.306, 0.695], ["P", "2i", 0.1443, 0.6333, 0.1944], ["P", "2i", 0.2667, 0.8194, 0.7432], ["O", "2i", 0.0912, 0.9295, 0.6426], ["O", "2i", 0.1121, 0.3349, 0.6295], ["O", "2i", 0.0965, 0.7544, 0.9869], ["O", "2i", 0.22, 0.4125, 0.1636], ["O", "2i", 0.3222, 0.7445, 0.2158], ["O", "2i", 0.4005, 0.6292, 0.6464], ["O", "2i", 0.4481, 0.9595, 0.7254]], "relaxed_in": "r²SCAN+U (U = 2.5 eV on Fe)", "starting_structure": "a calculated one from the Materials Project"}, "values": {"sites": {"Zn": {"Vzz_1e21_V_per_m2": -5.26, "asymmetry": 0.78, "Vzz_axis": "towards a neighbouring O", "isotope": "67Zn", "quadrupole_coupling_size_MHz": 15.5, "highest_NQR_line_MHz": 4.26}, "Fe": {"Vzz_1e21_V_per_m2": 11.3, "asymmetry": 0.61}, "P1": {"Vzz_1e21_V_per_m2": 6.17, "asymmetry": 0.39}, "P2": {"Vzz_1e21_V_per_m2": 4.26, "asymmetry": 0.11}, "O1": {"Vzz_1e21_V_per_m2": 9.3, "asymmetry": 0.67, "isotope": "17O", "quadrupole_coupling_size_MHz": 5.76, "highest_NQR_line_MHz": 1.61}, "O2": {"Vzz_1e21_V_per_m2": 9.02, "asymmetry": 0.77, "isotope": "17O", "quadrupole_coupling_size_MHz": 5.58, "highest_NQR_line_MHz": 1.53}, "O3": {"Vzz_1e21_V_per_m2": 13.2, "asymmetry": 0.48, "isotope": "17O", "quadrupole_coupling_size_MHz": 8.2, "highest_NQR_line_MHz": 2.36}, "O4": {"Vzz_1e21_V_per_m2": 9.5, "asymmetry": 0.47, "isotope": "17O", "quadrupole_coupling_size_MHz": 5.88, "highest_NQR_line_MHz": 1.7}, "O5": {"Vzz_1e21_V_per_m2": 9.48, "asymmetry": 0.15, "isotope": "17O", "quadrupole_coupling_size_MHz": 5.87, "highest_NQR_line_MHz": 1.75}, "O6": {"Vzz_1e21_V_per_m2": 8.43, "asymmetry": 0.65, "isotope": "17O", "quadrupole_coupling_size_MHz": 5.22, "highest_NQR_line_MHz": 1.46}, "O7": {"Vzz_1e21_V_per_m2": 8.74, "asymmetry": 0.74, "isotope": "17O", "quadrupole_coupling_size_MHz": 5.41, "highest_NQR_line_MHz": 1.49}}}, "ground_state": {"method": "r²SCAN+U", "program": "dft", "energy_above_hull_meV_per_atom": 20, "magnetic_order": "antiferromagnetic"}, "notes_on_the_results": {"notes": ["The remaining notes are on the crystal's structure and ground state.", "Another structure of this formula, one from the Materials Project in space group P2_1/c, lies 18 meV per atom below the crystal.", "The electrons with a U may settle in several states, and this is the lowest that a search found in this cell."]}, "run_times": {"this_property": ["r²SCAN+U single point with electric field gradients (44 atoms, 90 k-points, spin-polarised): 2.9 min on 16 vCPUs (Intel Xeon)."]}}